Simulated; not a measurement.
{"formula": "MnCrO4", "space_group": "Cmcm", "property": "surface energy and band edges", "of": {"face": "(1 1 2)", "termination": "O, with O at 1.01 Å beneath it as cut"}, "method": {"name": "r²SCAN+U (U = 1.7 eV on Mn and 1 eV on Cr) on a slab, with HSE06 for the band edges that are marked so", "program": "dft", "known_error": "Magnets with a gap are untested, and on ten faces of other crystals ionisation energies were on average 0.8 eV too low in r²SCAN and 0.4 eV off in HSE06, and up to 1.7 and 1.1 too low. No slab in those tests had a U."}, "notes": ["The slab was started in the crystal's magnetic order, and no other was tried at the face.", "The moments are sizes, for each element's outermost atoms, however deep those lie. Each is within a sphere whose radius is about 0.4 of its atom's shortest bond, so a change in that bond at the face changes the value by that alone.", "The cut isn't flat, but goes round some atoms.", "The cut breaks 10.5 Mn–O (2.08 to 2.16 Å) bonds per nm², for the two new faces together.", "With a U, the d or f electrons at a face may have several states, and no other was sought.", "The slab is bare and stoichiometric. A learned potential (PET-OMat) chose its cut and starting positions, from which r²SCAN+U relaxed it, with its middle held. A reconstruction may have been missed.", "The remaining notes are on the crystal's structure and ground state.", "A real form can lie above another if it is made at high pressure or temperature. DFT can also misrank two forms, as r²SCAN puts rutile above anatase, and hcp Co above bcc.", "In our tests on oxides, the gap in r²SCAN with a U missed measured ones by 0.5 eV on average, and was about as often too wide as too narrow.", "r²SCAN+U can choose the wrong magnetic order, or give one to a crystal that really has none."], "caution": "The crystal's structure or ground state is in some doubt; see the notes after the results.", "values": {"surface_energy_J_per_m2": 0.52, "ionisation_energy_eV": 6.55, "electron_affinity_eV": 5.9, "ionisation_energy_hse06_eV": 7.04, "electron_affinity_hse06_eV": 5.63, "gap_at_face_eV": 0.65, "tensile_surface_stress_averaged_over_directions_N_per_m": 0.4, "outer_atoms_move_out_from_slab_middle_A": {"O": 0.2}, "moment_within_spheres_of_topmost_atoms_μB": {"Cr": 0.14, "Mn": 3.97}, "their_moment_within_spheres_in_the_crystal_μB": {"Cr": 0.32, "Mn": 4.06}}, "structure": {"cell": {"a": 5.571, "b": 8.365, "c": 6.519}, "sites": [["Mn", "4a", 0, 0, 0], ["Cr", "4c", 0, 0.3584, 0.25], ["O", "8f", 0, 0.2456, 0.0475], ["O", "8g", 0.2502, 0.4713, 0.25]], "relaxed_in": "r²SCAN+U (U = 1.7 eV on Mn and 1 eV on Cr)", "starting_structure": "a measured one from the Crystallography Open Database", "slab": {"atoms": 72, "thickness_A": 16.0, "surface_cell": {"a": 5.03, "b": 11.39, "gamma": 95.8}}}, "ground_state": {"method": "r²SCAN+U", "program": "dft", "energy_above_hull_meV_per_atom": 68, "magnetic_order": "ferromagnetic"}, "notes_on_the_results": {"notes": ["Another cut of this face gives 0.53 J/m².", "The remaining notes are on the crystal's structure and ground state.", "Another structure of this formula, one built by analogy with a form of MnMoO₄, in space group P2/c, lies 22 meV per atom below the crystal.", "The gap depends on the magnetic order: on the k-points of the final runs in r²SCAN+U, an order with opposed spins at +1.7 meV per Mn has a gap about 0.9 eV wider than the given order's."]}, "run_times": {"this_property": ["The learned potential PET-OMat, first guess at the structure, which DFT may not use (12 atoms): 13 s on 4 vCPUs (Intel Xeon).", "The learned potential PET-OMat, screening and relaxations of candidate slabs, 3 runs (at most 96 atoms): from 93 s (1 face) to 6.5 min (13 faces) on 16 vCPUs, summing to 9.9 min.", "r²SCAN+U relaxation in a fixed cell, 8 runs (spin-polarised, cell with vacuum): from 70 s (48 atoms, 12 k-points, 5 steps) to 3.6 min (72 atoms, 12 k-points, 5 steps) on 16 vCPUs (Intel Xeon), summing to 17 min.", "r²SCAN+U single point, 12 runs (spin-polarised, cell with vacuum): from 26 s (36 atoms, 12 k-points) to 2.1 min (48 atoms, 18 k-points) on 16 vCPUs (Intel Xeon), summing to 16 min.", "r²SCAN+U single point, 3 runs (12 atoms, spin-polarised): from 59 s (240 k-points) to 79 s (252 k-points) on 4 vCPUs (Intel Xeon), summing to 3.6 min.", "r²SCAN+U single point with band energies, 4 runs (spin-polarised, cell with vacuum): from 2.6 min (60 atoms, 30 k-points, bands at 22 k-points) to 4.5 min (72 atoms, 18 k-points, bands at 22 k-points) on 16 vCPUs (Intel Xeon), summing to 15 min.", "r²SCAN+U single point with band energies, 2 runs (12 atoms, bands at 1 k-point, spin-polarised): 23 s (48 k-points) and 39 s (180 k-points) on 4 vCPUs (Intel Xeon).", "HSE06 single point, 5 runs (spin-polarised): from 36 s (12 atoms, 48 k-points) to 8.1 min (48 atoms, 8 k-points, cell with vacuum) on 16 vCPUs (Intel Xeon), summing to 26 min.", "Together these used 23 vCPU-hours.", "These runs were for 4 cuts of its faces together."]}}